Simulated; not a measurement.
{"step": "Ru(dmbd)(CO)2* → Ru(dmbd)(CO)* + CO*", "abbreviations": {"dmbd": "2,3-dimethylbutadiene, C6H10"}, "face": "Ru(10-15)", "about": "Part of a network of reactions for the thermal atomic layer deposition of Ru on itself. The slab was cut from the crystal at rev-vdW-DF2's lattice (a = 2.711, c = 4.276 Å), and is 7.2 Å thick, with its lowest 50% of atoms held. It has narrow (0001) terraces, between steps of both close-packed sorts. In rev-vdW-DF2's tests of this slab with Cl, CO and an adatom, a finer k-mesh than the energies' moved an energy of adsorption by up to 0.01 eV (0.6%), a wider cell (where the site was the same) by 0.01 eV (0.6%), and more held layers by 0.13 eV (7.0%), where the percentages are of those energies' mean size.", "method": "Plane-wave PAW DFT in our DFT code. rev-vdW-DF2 made the structures and vibrations, from starts that learned potentials proposed, and r²SCAN+rVV10, optB88-vdW and RPBE are single points on those structures. optB88-vdW is close kin to rev-vdW-DF2, so their agreement shows little, and RPBE has no dispersion, so it binds large fragments too weakly. A star marks what is adsorbed. Each fragment is alone in its cell on a clean face, where a film that grows is crowded and rough. Energies are electronic, with no zero-point energy unless they say so. The slab is Ru100, with its lowest 50 atoms held, in a cell of 1.69 nm² by 25 Å, with a dipole correction. Its k-mesh is 2×2 shifted for structures and 2×2 shifted for energies, which are extrapolated from a Gaussian smearing of 0.2 eV. Each energy had a search for lower electronic states. rev-vdW-DF2's also tested for a magnet, and the other methods have spin only where it found one. Wavenumbers are with the slab held still, so by the reduced mass the stretch of a bond to one of its atoms is too low, by up to about half where that atom is much the lighter. Reactants and products are each at their lowest found, and apart, from runs that aren't among those timed here. Atoms count as bonded within 1.22 times the sum of their covalent radii plus 0.1 Å, and hollows of different stacking aren't told apart.", "search": "The learned potential PET-MAD began 18 scans and 40 guesses with the bonds half made, and refined the lowest, which it also tried at 24 other places. Another learned potential climbed from 32 copies of the lowest tops. A second search began from a low pose of Ru(dmbd)(CO)2* that DFT had relaxed, and DFT also tried pulling that apart. DFT tried 6 of the lowest paths, and a lower one may exist. Moves between sites and conformers are taken to be faster than the step. One calculator jumped between all these structures, which is the likely cause of any warning on its trajectory's energy.", "known_errors": ["Against 15 barriers of small molecules on Ru, Rh, Ir and NiAl, derived from measurements (three are those of functionals that match molecular beams, one of them RPBE), the mean absolute error was 0.41 eV (46% of the mean size) in rev-vdW-DF2, 0.50 (55%) in r²SCAN+rVV10, 0.35 (39%) in optB88-vdW and 0.16 (18%) in RPBE. On average rev-vdW-DF2 put the 7 from the gas 0.56 eV (77%) too low, the 5 splittings on the surface 0.29 eV (31%) too low and the 3 recombinations 0.28 eV (22%) too high. In rev-vdW-DF2, 29 differences between them of over 0.2 eV (0.87 on average) were 58% off, and 86% had the right sign. So rev-vdW-DF2 missed our pass mark (0.2 eV and 25%, with differences under 50% off and 85% right in sign). RPBE met it. Trends between faces are barely tested. No measured case had a halogen, a precursor or a large ligand, or was on Mo or a silicide.", "In all 26 whole reactions that were checked against tabulated enthalpies (of metal halides, carbonyls and RuO₄), all four methods put the way from the gaseous precursor to the film too far uphill, by a mean 1.6 to 1.9 eV a molecule (47% to 57% of the mean size). Their spread doesn't show this error, and how it's shared among the steps is unknown.", "A random 162 steps were searched again on PET-MAD alone, about three times as hard and from another seed. In rev-vdW-DF2 its top was over 0.1 eV lower (about 14% of a typical barrier) in 24, and that much higher in 11. Only 10 of the lower ones were converged saddles that lead to the products, and those were at most 0.5 eV lower.", "As a test of the program alone, VASP made r²SCAN+rVV10 single points on the same structures for 1099 steps of smaller fragments without spin. Its barriers differed from our DFT code's by a mean 0.004 eV (0.6% of their mean size), and by at most 0.03."], "outcome": "On the lowest proposed path DFT found no saddle, and its start relaxed straight to the products. The top is no stationary point: DFT relaxed it with its reacting coordinates held where PET-MAD's path was highest, and with springs on any other bond within the adsorbate that was about to part.", "reaction_energy_eV": {"rev-vdW-DF2": -0.12, "r²SCAN+rVV10": -0.16, "optB88-vdW": -0.01, "RPBE": 0.04, "range": "0.20 eV, of values near zero (0.15 eV without RPBE)", "signs": "differ, but only by RPBE's"}, "rates": {"about": "By transition-state theory, at kT/h over the highest in free energy of the top and the two sides, with no tunnelling, diffusion or count of equivalent paths. Where two fragments meet, a constant is per site, and is to be multiplied by both coverages. The adsorbate's atoms vibrate harmonically on a rigid slab, with imaginary modes and those under 50 cm⁻¹ raised to that, which understates the entropy of what is loosely bound.", "°C": [200, 300, 400], "forward": {"rev-vdW-DF2_zero_point_change_to_the_top_eV": 0.0, "rev-vdW-DF2_prefactor_over_the_top_at_300_°C_per_s": "6.8e+12", "log10_rate_constant_per_s": {"rev-vdW-DF2": [12.9, 12.9, 12.9], "r²SCAN+rVV10": [12.4, 12.5, 12.6], "optB88-vdW": [12.3, 12.3, 12.4], "RPBE": [11.8, 11.9, 12.0], "range": [1.1, 1.0, 0.9], "range_without_RPBE": [0.6, 0.6, 0.5]}}, "backward": {"rev-vdW-DF2_zero_point_change_to_the_top_eV": 0.0, "rev-vdW-DF2_prefactor_over_the_top_at_300_°C_per_s": "5.2e+13", "log10_rate_constant_per_s": {"rev-vdW-DF2": [12.4, 12.7, 12.9], "r²SCAN+rVV10": [11.5, 11.9, 12.2], "optB88-vdW": [13.0, 13.1, 13.1], "RPBE": [13.0, 13.1, 13.1], "range": [1.5, 1.2, 0.9], "range_without_RPBE": [1.5, 1.2, 0.9]}}}, "in_rev-vdW-DF2": {"apart": {"Ru(dmbd)(CO)2*": "Ru to 5 Ru; C to 2 Ru (×2); C to 1 Ru (×4)", "Ru(dmbd)(CO)*": "Ru to 5 Ru; C to 1 Ru (×2); C to 2 Ru", "CO*": "C to 3 Ru; O to 2 Ru"}, "along_the_path": {"top": {"eV_against_the_top_on_the_structures_mesh": 0.0, "parting_Ru1–C20_Å": 2.21, "bonded": "Ru to 5 Ru; C to 2 Ru (×2); C to 1 Ru (×4)"}, "after": {"eV_against_the_top_on_the_structures_mesh": -0.28, "parting_Ru1–C20_Å": 3.33, "bonded": "Ru to 5 Ru; C to 2 Ru (×3); C to 1 Ru (×3)"}}, "at_the_top": {"bonds_to_the_slab_Å": {"Ru1–Ru(s)": [2.55, 2.61, 2.63, 2.64, 2.77], "C2–Ru(s)": [2.25, 2.47], "C5–Ru(s)": [2.13], "C10–Ru(s)": [2.46, 2.49], "C11–Ru(s)": [2.18], "C18–Ru(s)": [2.04], "C20–Ru(s)": [1.94]}, "own_bonds_Å": {"C2–C5": 1.46, "C5–C6": 1.51, "C5–C10": 1.46, "Ru1–C11": 2.41, "C10–C11": 1.46, "C10–C14": 1.52, "Ru1–C18": 2.04, "C18–O19": 1.19, "Ru1–C20": 2.21, "C20–O21": 1.18}, "bader_charge_e": -0.92, "bader_charges_e": {"Ru1": 0.32, "C2": -0.23, "C5": -0.09, "C6": 0.02, "C10": -0.09, "C11": -0.23, "C14": 0.03, "C18": 0.65, "O19": -1.11, "C20": 0.69, "O21": -1.09}, "work_function_eV": {"clean": 4.87, "with_it": 4.73}, "d_band_centre_of_the_bonded_atoms_when_clean_eV": -1.41, "largest_move_of_a_slab_atom_Å": 0.14, "wavenumbers_cm-1": "42i 46 72 78 97 108 114 146 153 175 193 198 210 212 219 308 318 331 340 368 389 390 392 401 427 460 478 554 674 688 694 858 901 963 970 991 995 1013 1024 1153 1185 1262 1328 1344 1355 1373 1390 1411 1424 1426 1447 1704 1786 2743 2871 2904 2911 2964 2995 2997 3024 3046 3073", "structure_Å": "Ru1 0.00 0.00 0.67; C2 -0.60 5.53 1.83; H3 0.23 6.08 2.29; H4 -1.59 6.00 2.03; C5 -0.61 4.08 1.88; C6 -1.93 3.37 2.10; H7 -2.77 4.00 1.77; H8 -2.00 2.42 1.55; H9 -2.05 3.16 3.18; C10 0.65 3.34 2.00; C11 0.69 1.88 2.01; H12 1.52 1.48 2.61; H13 -0.27 1.37 2.27; C14 1.86 4.02 2.62; H15 2.77 3.43 2.44; H16 1.71 4.09 3.71; H17 2.03 5.03 2.23; C18 -1.81 -0.66 1.33; O19 -2.45 -0.69 2.34; C20 1.78 -1.02 1.47; O21 1.54 -1.52 2.52; Ru(s) -0.66 1.13 -1.52; Ru(s) 0.65 -1.33 -1.48; Ru(s) -1.97 -1.17 -0.63; Ru(s) 1.30 2.16 -0.06; Ru(s) 2.65 -0.27 -0.09; Ru(s) -1.23 6.93 -0.11; Ru(s) 0.05 4.56 -0.09"}}, "notes": ["Whatever has over nine atoms other than H is in a wider cell than the rest. Each energy is taken against its own cell's clean slab.", "Another path has a saddle in rev-vdW-DF2, at +0.48 eV from this top.", "In RPBE the top lies below the reactants or the products, so the barrier is only the rise to the higher of those."], "doubts": ["Some of these results are doubtful; see the notes after them."], "notes_on_the_results": {"doubts": ["Ru(dmbd)(CO)2* is 0.18 eV higher in rev-vdW-DF2 in the lowest pose found with no bond past the usual limit."]}, "run_times": ["a search for a fragment's poses with the learned potential PET-MAD (121 atoms): 1,040 s on 16 vCPUs (AMD EPYC).", "a search for a step's saddles with the learned potential PET-MAD, 2 runs (121 atoms): 1,115 to 2,405 s each on 16 vCPUs (AMD EPYC).", "rev-vdW-DF2 search for a saddle and its ends in our DFT code, with the learned potential PET-MAD choosing the steps, 4 runs (121 atoms): 2,696 to 9,083 s each on 16 vCPUs (Intel Xeon).", "rev-vdW-DF2 relaxation of a slab in our DFT code (100 atoms): 60 s on 16 vCPUs (AMD EPYC).", "rev-vdW-DF2 single point on a slab in our DFT code, with a search for lower electronic states, 3 runs (100 to 121 atoms): 44 to 931 s each on 16 vCPUs (AMD EPYC, Intel Xeon).", "r²SCAN+rVV10 single point on a slab in our DFT code, with a search for lower electronic states, 2 runs (100 to 121 atoms): 226 to 454 s each on 16 vCPUs (AMD EPYC).", "optB88-vdW single point on a slab in our DFT code, with a search for lower electronic states, 2 runs (100 to 121 atoms): 54 to 254 s each on 16 vCPUs (AMD EPYC, Intel Xeon).", "RPBE single point on a slab in our DFT code, with a search for lower electronic states, 2 runs (100 to 121 atoms): 57 to 59 s each on 16 vCPUs (AMD EPYC, Intel Xeon).", "searches for saddles and their ends with a learned potential, and not DFT (121 atoms): 40 s on one shared H100.", "rev-vdW-DF2 force constants of an adsorbate by finite differences in our DFT code, 4 runs (121 atoms): 1,049 to 1,518 s each on 16 vCPUs (AMD EPYC, Intel Xeon)."]}